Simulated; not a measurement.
{"formula": "LaScGa2", "space_group": "Fm-3m", "property": "optical response and colour of a metal", "method": {"name": "r²SCAN", "program": "dft", "known_error": "In our tests on 21 metals, its reflectance near 633 nm missed the measured one by 4 percentage points in the median, but by 19 to 28 in copper, TiN and AuAl₂, and in an earlier test by 38 in VN."}, "notes": ["The spectrum is that of independent particles, without local fields or spin–orbit coupling. The free electrons' damping isn't calculated, but taken as 0.1 eV. The transitions between bands are smeared by 0.1 eV, and their lifetimes, which would smooth peaks and dips, are left out.", "A reflectance is a flat surface's at normal incidence, and the colour is that of its mirror reflection in daylight. They and ε are means over polarisations. The film is free-standing and has that mean ε, and the sunlight is AM1.5G. The sphere is far smaller than the wavelength, and a value for a range is a mean over photon energy. The dip is the lowest clear local minimum from 390 to 750 nm, and its place is only rough.", "r²SCAN misplaces the f levels of La, so the transitions from or to them are unreliable.", "The lowest plasmon is taken as the first energy at which ε₁ rises through zero with an ε₂ under 2, or under 5 if that zero is sharp. The strongest peak of energy loss can lie far higher. Over 8 eV ε₁ often grazes zero, so the plasmon can be many eV wide, and another zero could have counted. Its energy hasn't been tested against measurement."], "values": {"unscreened_plasma_energy_of_free_electrons_eV": 4.2, "lowest_plasmon_eV": 13.09, "interband_onset_eV": null, "reflectance_percent": {"450 nm": 53, "550 nm": 60, "633 nm": 62, "650 nm": 61}, "permittivity_at_633_nm": {"ε1": -4.7, "ε2": 27}, "dip_in_reflectance": {"wavelength_nm": 460, "reflectance_percent": 52}, "interband_ε2": {"0.5 eV": 7.0, "0.75 eV": 24, "1 eV": 35, "1.25 eV": 43, "1.5 eV": 40, "2 eV": 26, "3 eV": 16, "5 eV": 5.2}, "plasmonic_quality_−ε1/ε2_at_633_nm": 0.18, "colour_CIELAB": {"L*": 82, "a*": 0, "b*": 4, "C*": 4}, "sunlight_absorbed_by_an_opaque_piece_percent": 39, "daylight_through_a_10_nm_film_percent": 20, "absorption_of_a_small_sphere_in_water_um2_per_um3": {"400 to 700 nm": 14, "700 to 1350 nm": 3.5}, "mean_interband_ε2_from_800_to_2500_nm": 32}, "structure": {"cell": {"a": 7.151}, "sites": [["La", "4a", 0, 0, 0], ["Sc", "4b", 0.5, 0.5, 0.5], ["Ga", "8c", 0.25, 0.25, 0.25]], "relaxed_in": "r²SCAN", "starting_structure": "a calculated one from the Alexandria database"}, "ground_state": {"method": "r²SCAN", "program": "dft", "energy_above_hull_meV_per_atom": 126, "magnetic_order": "none"}, "notes_on_the_results": {"notes": ["The mean ε₁ first rises through zero at 0.59 eV, but with an ε₂ of 19 that is too damped to count as a plasmon. The lowest zero that is sharp, or has little loss, is the plasmon at 13.09 eV.", "Up to 8 eV, the mean ε₂ of the transitions between bands has local peaks of 45 at 1.3 eV and 9.5 at 5.6 eV. It is already over 1 at 0.3 eV, the lowest energy that is looked at, so no onset is given. A clear window, in which it stays under 1 just above the plasmon, is looked for only where the plasmon lies under 5 eV.", "Between 0.5 and 5 eV, a small sphere of it in water absorbs with its most prominent peak at 4.93 eV, where its cross-section for each volume is 95 μm² per μm³ and ε is −2.4 + 5.3i. The sphere's plasmon needs ε₁ near −3.5 and a small ε₂."]}, "run_times": {"this_property": ["r²SCAN single point with independent-particle optics (4 atoms, 9×9×9 k-mesh, 69 bands, k·p interpolation between the k-points): 38 s on 4 vCPUs (Intel Xeon)."]}}